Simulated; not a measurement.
{"formula": "La12Co5S", "space_group": "C2/m", "property": "relaxed structure and formation energy", "method": {"name": "r²SCAN+rVV10", "program": "dft", "known_error": "On compounds with a large volume per atom in our tests, it missed measured formation enthalpies by 0.06 eV per atom and volumes by 1.7% on average. Its competing phases and elements may have used any of our builds. Put on one zero, their energies agreed within 0.13 meV per atom in nine of ten, but about one magnetic run in fifty ended in another state."}, "notes": ["A learned potential took the relaxation's first steps, and DFT finished it. No distortion of lower symmetry was looked for, except any that an order of spins or orbitals brings, so the crystal may be unstable against one.", "The hull is built from a list of measured and predicted phases of these elements, in the same method. Most of those were relaxed by a learned potential and then loosely by DFT, which in a few left the potential's cell as it was.", "In our tests the cohesive energies of 22 transition metals missed by 0.4 eV per atom on average, and a compound carries its elements' errors in proportion.", "The states at the Fermi level are averaged over about 0.1 eV.", "A label such as La1 counts that element's sites, in the structure's order.", "Our list of phases has no other structure of this formula, so none was compared."], "caution": "Some of these results are doubtful; see the notes after them.", "values": {"formation_energy_eV_per_atom": -0.186, "energy_above_hull_meV_per_atom": 125, "cohesive_energy_eV_per_atom": 4.56, "band_gap_eV": 0.0, "states_at_fermi_level_per_eV_per_atom": 0.73, "unenhanced_sommerfeld_coefficient_mJ_per_K2_per_mol_of_atoms": 1.72, "density_g_per_cm3": 6.14, "volume_Å3_per_atom": 29.97, "magnetic_order": "antiferromagnetic", "kind_of_order_is_decided_in_this_method": true, "net_moment_μB_per_formula_unit": 0.0, "dimensions_of_bonding": 3, "is_polar": false, "nearest_neighbours_Å": {"La–Co": 2.48, "La–S": 2.85}, "neighbours": {"La1": "1 S at 2.85 Å, 2 Co at 2.87 Å and 9 La at 3.77 to 3.98 Å", "La2": "3 Co (1 at 2.71 and 2 at 2.74 Å) and 8 La at 3.69 to 3.97 Å", "La3": "2 Co at 2.48 and 3.14 Å, 1 S at 2.92 Å and 11 La at 3.54 to 4.25 Å", "La4": "3 Co (1 at 2.66, 1 at 2.80 and 1 at 2.81 Å) and 12 La at 3.69 to 4.25 Å", "Co1": "6 La (2 at 2.71 and 4 at 2.81 Å) [octahedron, angles 84 to 96°]", "Co2": "6 La (2 at 2.66, 2 at 2.74 and 2 at 2.80 Å) [octahedron, angles 86 to 95°]", "Co3": "6 La (2 at 2.48, 2 at 2.87 and 2 at 3.14 Å, the nearest two 162° apart)", "S": "6 La (2 at 2.85 and 4 at 2.92 Å) [SLa₆ octahedron, angles 87 to 93°]"}, "shortest_distances_of_other_pairs_Å": {"Co–Co": 3.25}, "lowest_mixture_of_other_formulas": [{"formula": "La4Co", "space_group": "I4_1/amd", "share_of_atoms": 0.556, "formation_energy_eV_per_atom": -0.035, "structure_is_from": "Alexandria"}, {"formula": "LaCo", "space_group": "P6_3/mmc", "share_of_atoms": 0.333, "formation_energy_eV_per_atom": -0.054, "structure_is_from": "our own calculations"}, {"formula": "LaS", "space_group": "Fm-3m", "share_of_atoms": 0.111, "formation_energy_eV_per_atom": -2.466, "structure_is_from": "the Materials Project"}], "energy_above_that_mixture_meV_per_atom": 125}, "structure": {"cell": {"a": 6.983, "b": 11.901, "c": 13.353, "beta": 103.54}, "sites": [["La", "4i", 0.1319, 0, 0.3524], ["La", "4i", 0.2775, 0, 0.8886], ["La", "8j", 0.1686, 0.3313, 0.3871], ["La", "8j", 0.2376, 0.1668, 0.1155], ["Co", "2a", 0, 0, 0], ["Co", "4g", 0, 0.3324, 0], ["Co", "4h", 0, 0.1367, 0.5], ["S", "2d", 0, 0.5, 0.5]], "relaxed_in": "r²SCAN+rVV10", "before_relaxation": {"source": "a calculated one from the Alexandria database", "space_group": "C2/m", "cell": {"a": 7.085, "b": 12.276, "c": 13.056, "beta": 100.26}, "sites": [["La", "4i", 0.1129, 0, 0.3799], ["La", "4i", 0.3013, 0, 0.8845], ["La", "8j", 0.1335, 0.3263, 0.3795], ["La", "8j", 0.2076, 0.1635, 0.1131], ["Co", "2a", 0, 0, 0], ["Co", "4g", 0, 0.3334, 0], ["Co", "4h", 0, 0.1672, 0.5], ["S", "2d", 0, 0.5, 0.5]]}}, "notes_on_the_results": {"notes": ["The crystal's relaxation moved far from the starting structure.", "The crystal's strongest bonds, judged by their lengths, formed layers before its relaxation, and now form a three-dimensional network. A bond that joins them, La–La, has shortened from 4.11 to 3.77 Å.", "The formation energy is relative to double hcp La, ferromagnetic fcc Co (lower in r²SCAN+rVV10 than its usual form) and orthorhombic S₈.", "DFT often gives a metal weak moments that the real one lacks, so this one's may not be real."]}, "run_times": {"relaxation_and_ground_state": ["The learned potential PET-OMat, first guess at the structure, which DFT may not use (18 atoms): 12 s on 4 vCPUs (AMD EPYC).", "r²SCAN+rVV10 single point, 16 runs: from 16 s (18 atoms, 108 k-points, light settings) to 11 min (36 atoms, 54 k-points, spin-polarised, light settings) on 16 vCPUs, summing to 60 min.", "r²SCAN+rVV10 relaxation, 2 runs (spin-polarised): 12 min (18 atoms, 75 k-points, 17 steps) and 19 min (36 atoms, 84 k-points, 6 steps) on 16 vCPUs (Intel Xeon).", "r²SCAN+rVV10 single point with band energies (36 atoms, 84 k-points, bands at 85 k-points, spin-polarised): 11 min on 16 vCPUs (Intel Xeon).", "Together these used 28 vCPU-hours."]}}